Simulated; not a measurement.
{"formula": "RuIn3", "space_group": "P4_2/mnm", "property": "orbital make-up of the electronic states", "method": {"name": "r²SCAN, with Löwdin's projections of the states", "program": "our DFT code", "known_error": "In our tests on 61 crystals, our DFT code and VASP agreed within 0.05 eV on a centre and 1 point on a share nine times in ten, but another choice of orbitals often changes a share by 10 to 60% of itself, and typically moves a centre by 0.1 eV, or by 0.3 for an early metal's d and 0.7 for a metal's p."}, "notes": ["Our DFT code projects the states on free atoms' orbitals, made orthogonal by Löwdin's method, and our own script averages over energy, so counts and shares are approximate.", "A shell's centre is the mean energy of the middle 80% of its filled states, over all its element's atoms, and its marks are the means around their 10% and 90% points. Its count includes its share of the bonds, so a formally empty shell has one too.", "Energies are from the valence-band top, and states are counted down to −12 eV, or −17 for In 5s and In 5p. A shell may have gaps between its marks, so its centre is a mean and needn't be a level. Weight in a distant band can pull a mark far out, and the centre too.", "The shares of the highest filled and the lowest empty state are means over any states that are degenerate with them. Those within 0.3 eV can differ, since a flatter band nearby can outweigh that state.", "The rest of the states lies in shells that aren't named, such as most elements' outer s, or in no orbital, as between the atoms. Most metals' empty p shells aren't projected on, so their neighbours' counts and shares take in part of that weight.", "These states are calculated without spin–orbit coupling, which would split In 5p.", "The remaining notes are on the crystal's structure and ground state.", "In an intermetallic compound, boride, carbide or silicide of a transition metal, the gap in r²SCAN can be too wide as well as too narrow."], "values": {"filled_shells": {"Ru 4d": {"electrons_per_atom": 7.5, "centre_eV": -1.95, "lower_mark_eV": -3.9, "upper_mark_eV": -0.7}, "In 5s": {"electrons_per_atom": 1.1, "centre_eV": -5.33, "lower_mark_eV": -8.2, "upper_mark_eV": -2.2}, "In 5p": {"electrons_per_atom": 1.8, "centre_eV": -3.13, "lower_mark_eV": -7.2, "upper_mark_eV": -0.6}}, "shares_within_0.3_eV_of_the_valence_band_top_percent": {"In 5p": 55, "Ru 4d": 33, "In 5s": 10, "the rest": 3}, "shares_within_0.3_eV_of_the_conduction_band_bottom_percent": {"Ru 4d": 48, "In 5p": 46, "In 5s": 5, "the rest": 1}, "shares_of_the_highest_filled_state_percent": {"In 5p": 71, "Ru 4d": 18, "In 5s": 8, "the rest": 3}, "shares_of_the_lowest_empty_state_percent": {"In 5p": 63, "Ru 4d": 30, "In 5s": 5, "the rest": 2}}, "structure": {"cell": {"a": 7.022, "c": 7.298}, "sites": [["Ru", "4f", 0.156, 0.156, 0], ["In", "4c", 0, 0.5, 0], ["In", "8j", 0.3448, 0.3448, 0.2636]], "relaxed_in": "r²SCAN", "starting_structure": "a calculated one from the Materials Project"}, "ground_state": {"method": "r²SCAN", "program": "our DFT code", "energy_above_hull_meV_per_atom": 0, "magnetic_order": "none"}, "notes_on_the_results": {"notes": ["The remaining notes are on the crystal's structure and ground state.", "The crystal's relaxation began in space group P-4n2 with 16 atoms in the primitive cell, and ended within 0.03 Å of the higher symmetry of space group P4_2/mnm."]}, "run_times": {"this_property": ["Our DFT code, r²SCAN single point with density of states (16 atoms, 4×4×4 k-mesh, 8×8×8 k-mesh for the density of states): 29 s on 16 vCPUs (AMD EPYC)."]}}